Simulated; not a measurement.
{"formula": "RbTbS2", "space_group": "R-3m", "property": "Seebeck coefficient against doping and temperature", "of": {"carriers": "holes"}, "method": {"name": "Boltzmann equation at a constant relaxation time, on r²SCAN's bands with spin–orbit coupling and without rVV10", "program": "VASP 6.6.1 and BoltzTraP2 26.3.1", "known_error": "In our only tests with gaps over 1 eV in r²SCAN, on three oxides and TiCoSb, whose gaps reach 2.2 eV, it fell short of all 14 measured coefficients, typically by a third."}, "notes": ["The bands are VASP's, with its own PAW files, since our DFT code can't give spin–orbit coupling with the PAW files that we made to hold 4f in the core. So their gap without the coupling can differ from the ground state's.", "BoltzTraP2 interpolated the bands from 249 k-points that symmetry leaves distinct, and misses further points near the edges by about 1 meV.", "Each mass is that of one parabolic band with as many holes and the same conductivity or Seebeck coefficient.", "The values without an axis are for grains of all orientations side by side.", "While one sign of carrier conducts, the coefficient depends on how the relaxation time changes with energy, and not on its length. The second set of values has scattering in proportion to the density of states, which in doped crystals missed measurements by more, nearly always falling short, and sometimes had the wrong sign.", "Doping only moves the Fermi level in the static crystal's bands, which is crude at 10²¹ per cm³. Phonon drag and polarons are left out, and whether the crystal can be so doped or so heated isn't calculated.", "The remaining notes are on the crystal's structure and ground state.", "Tb is calculated as trivalent, with its 4f electrons held in the core, so their moment and levels are left out. Its PAW file is pslibrary's, regenerated with an added f projector that was set by agreement with VASP.", "The gap in r²SCAN+rVV10 is usually too narrow, but the 4f levels that are left out, above all Pr's and Tb's, can really lie inside a wide gap, and make the real one narrower still."], "caution": "Some of these results are doubtful; see the notes after them.", "values": {"net_doping_per_cm3": [1e+18, 1e+19, 1e+20, 1e+21], "seebeck_coefficient_microvolt_per_K": {"300 K": [506, 314, 158, 48], "600 K": [639, 442, 255, 109], "900 K": [719, 522, 328, 166]}, "seebeck_coefficient_with_scattering_by_density_of_states_microvolt_per_K": {"300 K": [412, 221, 73, 0], "600 K": [535, 339, 158, 26], "900 K": [611, 414, 222, 65]}, "seebeck_coefficient_by_axis_microvolt_per_K": {"a": {"300 K": [508, 315, 160, 45], "600 K": [638, 441, 254, 103], "900 K": [716, 518, 324, 160]}, "c": {"300 K": [487, 293, 128, 99], "600 K": [643, 447, 270, 188], "900 K": [766, 569, 379, 224]}}, "conductivity_over_relaxation_time_1e18_per_ohm_m_s": {"300 K": [0.031, 0.3, 2.6, 19], "600 K": [0.023, 0.23, 2.2, 16], "900 K": [0.018, 0.18, 1.8, 14]}, "conductivity_over_relaxation_time_by_axis_1e18_per_ohm_m_s": {"a": {"300 K": [0.043, 0.42, 3.7, 27], "600 K": [0.033, 0.33, 3.1, 23], "900 K": [0.025, 0.25, 2.4, 20]}, "c": {"300 K": [0.0066, 0.064, 0.51, 2.5], "600 K": [0.0043, 0.043, 0.4, 3.4], "900 K": [0.0039, 0.039, 0.38, 3.7]}}, "fermi_level_below_the_valence_band_top_eV": {"300 K": [-0.08, -0.02, 0.06, 0.21], "600 K": [-0.24, -0.12, 0.01, 0.18], "900 K": [-0.44, -0.26, -0.07, 0.14]}, "conductivity_mass_in_electron_masses": {"300 K": [0.91, 0.93, 1.1, 1.5], "600 K": [1.2, 1.2, 1.3, 1.7], "900 K": [1.6, 1.6, 1.6, 2.0]}, "seebeck_mass_in_electron_masses": {"300 K": [1.1, 1.1, 1.4, 1.6], "600 K": [1.5, 1.6, 1.6, 2.0], "900 K": [1.9, 1.9, 2.0, 2.4]}, "highest_power_factor_over_relaxation_time_1e10_W_per_m_K2_s": {"300 K": 7.7, "600 K": 20, "900 K": 39}, "doping_at_that_power_factor_per_cm3": {"300 K": 3e+20, "600 K": 5e+20, "900 K": 1e+21}, "seebeck_coefficient_at_that_power_factor_microvolt_per_K": {"300 K": 109, "600 K": 140, "900 K": 166}, "gap_of_these_bands_eV": 2.59}, "structure": {"cell": {"a": 4.058, "c": 22.838}, "sites": [["Rb", "3a", 0, 0, 0], ["Tb", "3b", 0, 0, 0.5], ["S", "6c", 0, 0, 0.2315]], "relaxed_in": "r²SCAN+rVV10", "starting_structure": "a measured one from the Crystallography Open Database"}, "ground_state": {"method": "r²SCAN+rVV10", "program": "our DFT code", "energy_above_hull_meV_per_atom": 0, "magnetic_order_without_4f_moments": "none"}, "notes_on_the_results": {"notes": ["The bands have a gap of 2.59 eV, against a gap of 2.65 eV without spin–orbit coupling. The 4f electrons of Tb are held in the core. That leaves out their moments, which would scatter the carriers, and their levels, which may lie in the gap and trap them.", "Within 0.3 eV of their top, the valence bands have maxima at Γ (one valley) and at Γ (one valley, 0.09 eV lower).", "The highest power factor is sought among the dopings of 10¹⁷ to 10²¹ per cm³ that give the coefficient the carriers' own sign, and leave the Fermi level within 0.5 eV of the gap. At 900 K it is still rising at one of those limits."]}, "run_times": {"this_property": ["VASP, r²SCAN single point, 2 runs (4 atoms): 16 s (49 k-points, light settings) and 36 s (242 k-points) on 4 vCPUs (AMD EPYC).", "VASP, r²SCAN single point with band energies (4 atoms, 100 k-points, bands at 77 k-points): 61 s on 4 vCPUs (AMD EPYC).", "VASP, r²SCAN+SOC single point with band energies, 3 runs (4 atoms, 100 k-points): from 5.0 min (bands at 48 k-points) to 19 min (bands at 143 k-points) on 4 vCPUs (AMD EPYC), summing to 37 min.", "BoltzTraP2, band interpolation and Boltzmann transport (4 atoms, 4 bands, 249 irreducible k-points): 5 s on 4 vCPUs (Intel Xeon).", "BoltzTraP2, band interpolation and search for valleys (4 atoms, 4 bands, 249 irreducible k-points): 3 s on 4 vCPUs (Intel Xeon).", "Together these used 2.6 vCPU-hours."]}}